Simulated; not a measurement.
{"formula": "Nb6WIn", "space_group": "Pm-3", "property": "orbital make-up of the electronic states", "method": {"name": "r²SCAN, with Löwdin's projections of the states", "program": "our DFT code", "known_error": "In our tests on 61 crystals, our DFT code and VASP agreed within 0.05 eV on a centre and 1 point on a share nine times in ten, but another choice of orbitals often changes a share by 10 to 60% of itself, and typically moves a centre by 0.1 eV, or by 0.3 for an early metal's d and 0.7 for a metal's p."}, "notes": ["Our DFT code projects the states on free atoms' orbitals, made orthogonal by Löwdin's method, and our own script averages over energy, so counts and shares are approximate.", "A shell's centre is the mean energy of the middle 80% of its filled states, over all its element's atoms, and its marks are the means around their 10% and 90% points. Its count includes its share of the bonds, so a formally empty shell has one too.", "Energies are from the Fermi level, and states are counted down to −17 eV. A shell may have gaps between its marks, so its centre is a mean and needn't be a level. Weight in a distant band can pull a mark far out, and the centre too.", "Densities of states are of both spins, and are converged to about 5%, except beside narrow peaks and in dips. Those at the Fermi level are averaged over about 0.1 eV, so beside a steep edge they take in its tail.", "The rest of the states lies in shells that aren't named, such as most elements' outer s, or in no orbital, as between the atoms. Most metals' empty p shells aren't projected on, so their neighbours' counts and shares take in part of that weight.", "These states are calculated without spin–orbit coupling, which would split In 5p and W 5d."], "structure": {"cell": {"a": 5.253}, "sites": [["Nb", "6f", 0.2404, 0, 0.5], ["W", "1a", 0, 0, 0], ["In", "1b", 0.5, 0.5, 0.5]], "relaxed_in": "r²SCAN", "starting_structure": "a calculated one from the Alexandria database"}, "values": {"filled_shells": {"Nb 4d": {"electrons_per_atom": 4.3, "centre_eV": -1.83, "lower_mark_eV": -3.7, "upper_mark_eV": -0.4}, "W 5d": {"electrons_per_atom": 4.8, "centre_eV": -1.93, "lower_mark_eV": -3.4, "upper_mark_eV": -0.4}, "In 5s": {"electrons_per_atom": 1.0, "centre_eV": -6.58, "lower_mark_eV": -7.3, "upper_mark_eV": -3.5}, "In 5p": {"electrons_per_atom": 2.4, "centre_eV": -2.53, "lower_mark_eV": -4.3, "upper_mark_eV": -0.9}}, "states_at_the_fermi_level_per_eV_per_atom": 0.63, "mean_states_per_eV_per_atom_in_ranges_from_the_fermi_level": {"−1.5 to 0 eV": 1.18, "−0.3 to 0 eV": 0.76, "0 to 0.3 eV": 0.55, "0 to 1.5 eV": 0.65}, "shares_at_the_fermi_level_percent": {"Nb 4d": 76, "W 5d": 14, "In 5p": 1, "the rest": 9}, "states_at_the_fermi_level_per_eV_per_atom_of_its_element": {"Nb 4d": 0.64, "W 5d": 0.7, "In 5s": 0.025, "In 5p": 0.069}}, "ground_state": {"method": "r²SCAN", "program": "our DFT code", "energy_above_hull_meV_per_atom": 5, "magnetic_order": "none"}, "notes_on_the_results": {"notes": ["Within 1.5 eV of the Fermi level the density of states, per eV and atom and averaged over about 0.1 eV, is highest (1.65) at −0.45 eV. It stays above half of that from −2.53 to −0.23 eV, which reaches beyond those 1.5 eV. Within 1.5 eV of the Fermi level it is lowest (0.46) at +0.60 eV."]}, "run_times": {"this_property": ["Our DFT code, r²SCAN single point with density of states (8 atoms, 7×7×7 k-mesh, 13×13×13 k-mesh for the density of states): 27 s on 4 vCPUs (AMD EPYC)."]}}